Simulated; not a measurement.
{"material": "amorphous Ga₂O₃", "defect": "Au in place of Ga", "method": "These results are calculated by density functional theory, in the hybrid HSE06 unless a key names another functional. The film is modelled by 6 periodic cells, with no surface, which were chosen from 8 for a low energy and a wide gap. First the learned potential PET-MAD-S 1.6 quenched them from the melt at about 50 K/ps, with springs to keep hot anions from pairing. r²SCAN then aged each by keeping whichever of over 100 local disturbances lowered it, and r²SCAN+rVV10 relaxed it to zero stress. Plain r²SCAN then relaxed its atoms once more. Each site is a random Ga atom of a cell. The film only relaxes about the defect, and isn't melted or annealed with it, so an impurity that was there during growth may be bonded otherwise. Our plane-wave PAW DFT code relaxed each charge at fixed volume and spin, first in r²SCAN (500 eV) from distorted starts and from the neighbouring charges' structures, and then in HSE06 (450 eV) from the best of those, at the k-point (¼, ¼, ¼), with Γ too for the band edges. Spin–orbit coupling and zero-point motion are left out. Charged cells have Kumagai and Oba's correction, and vertical levels that of Gake et al., both in our own code, with the film's dielectric constants from perturbation theory in r²SCAN, at Γ in one to three of its cells.", "known_error": "In our tests, mostly on vacancies, H and main-group guests in oxides and nitrides, a site's thermodynamic level in HSE06 moved by 0.05 eV in VASP at the same structures (root mean square), by 0.2 in a cell four times as large, and by 0.2 with 60% more starts, which moved a mean of six sites by 0.1. Most hardly moved, and a few by 1 eV or more. Those starts moved HSE06's vertical levels by 0.4 eV, and formation energies in both HSE06 and r²SCAN by 0.2, apart from two sites in Si₃N₄. Where we compared them, HSE06's gaps of such cells lay from about 1.5 eV under measured ones (SiO₂ and AlN) to about 1 over (Nb₂O₅), so whether a level near an edge is in a real film's gap isn't settled.", "check_against_measurements": "In HSE06, eleven vertical levels in amorphous oxides were 0.9 eV from measured absorption, photoemission and detrapping energies (root mean square), which misses our bar of 0.6, though an absorption also has the attraction that these leave out. The error in a change was 1.2 eV, against 2.1 for predicting none. HSE06's thermodynamic levels in two silicate glasses failed against redox potentials in melts: under 80% of pairs were in order, and changes were worse than predicting none. A melt compensates each charge and these cells don't, and the errors follow the defect's charge, by about 1 eV for each unit.", "definitions": "A level is the Fermi level at which two relaxed charges are equal in energy, whatever barrier lies between them. A vertical level keeps the atoms of its first charge, and has no attraction between electron and hole. Each method's edges are its own highest filled and lowest empty levels of the same cell with nothing added. They can be tail states, and they and the film's own traps can lie on the miscoordinated atoms that a fast quench leaves. U is the level at which a charge gains an electron less that at which it loses one. It is given only at sites where every carrier is on or beside the defect, and the spin on the Au changes in both steps with no bond between anions made or broken, so its mean needn't be the difference of the mean levels. A carrier counts as spread if under about half of it lies in a sphere of 15 atoms' volume. So small a cell can't hold a shallow, hydrogen-like state. A state with no unpaired electron is spin-restricted. Each method has its own state of each charge, which is the lowest that it found, except that one with a spread carrier has to be 0.7 eV lower to count, and one with a carrier trapped elsewhere 0.5 eV. Charges that weren't tried can be lower, as the film itself can trap further carriers. A bond is any contact within 0.45 Å of the covalent radii's sum that no third atom bridges at over 80°. Formation energies have the Fermi level at the method's own valence edge, and exchange atoms with fcc Au and α-Ga. They leave out what the glass itself gained, where undoing the defect shows a gain. If the Au held all the change, its formal valence would be the charge plus 3. An atom's spin or share is that in its Voronoi cell.", "charges_tried": ["+1", "0", "−1", "−2"], "site": "2 of 6", "place_angstrom": [5.12, 10.07, 3.13], "bonds_of_the_Ga_that_was_there_in_r2scan": "O at 1.85, O at 1.85, O at 1.87, O at 1.96 Å", "the_host_cells_atoms_by_number_of_bonds_in_r2scan": {"Ga": {"4": 19, "5": 19, "6": 4}, "O": {"2": 2, "3": 53, "4": 8}}, "structure_before_relaxing_made_from_the_r2scan_host": {"lattice_angstrom": [[10.772, 0.074, 0.26], [0.074, 10.744, 0.221], [0.26, 0.223, 10.659]], "positions_angstrom": {"Ga1": [8.66, 9.15, 8.93], "Ga2": [5.09, 0.14, 0.2], "Ga3": [2.61, 4.61, 4.23], "Ga4": [6.27, 3.37, 10.54], "Ga5": [1.39, 2.46, 10.1], "Ga6": [2.58, 6.67, 6.36], "Ga7": [7.23, 2.0, 4.93], "Ga8": [5.84, 1.56, 8.2], "Ga9": [10.03, 5.46, 1.34], "Ga10": [8.7, 2.37, 1.81], "Ga11": [0.92, 3.1, 2.36], "Ga12": [4.63, 1.23, 5.63], "Ga13": [4.9, 5.85, 9.79], "Ga14": [5.24, 5.26, 2.27], "Ga15": [0.95, 8.96, 5.02], "Ga16": [7.4, 4.46, 7.57], "Ga17": [3.65, 9.39, 5.98], "Ga18": [5.76, 6.94, 7.0], "Ga19": [5.61, 9.08, 8.8], "Ga20": [10.11, 10.98, 7.26], "Ga21": [9.74, 5.95, 9.29], "Ga22": [10.93, 10.79, 10.36], "Ga23": [0.41, 8.39, 1.91], "Ga24": [4.31, 2.28, 2.69], "Ga25": [1.49, 1.57, 4.85], "Ga26": [3.27, 7.55, 3.47], "Ga27": [2.95, 7.79, 0.25], "Ga28": [2.09, 5.26, 9.38], "Ga29": [6.81, 7.63, 3.38], "Ga30": [4.14, 4.08, 7.22], "Ga31": [7.16, 9.95, 5.97], "Ga32": [2.99, 10.2, 9.19], "Ga33": [10.86, 6.23, 4.3], "Ga34": [8.72, 1.88, 9.46], "Ga35": [8.7, 7.21, 5.88], "Ga36": [10.79, 3.38, 7.6], "Ga37": [7.86, 4.56, 4.27], "Ga38": [0.92, 8.17, 8.23], "Ga39": [8.25, 9.91, 1.34], "Ga40": [9.87, 0.3, 3.76], "Ga41": [7.17, 7.0, 0.48], "O42": [4.91, 7.31, 8.68], "O43": [9.12, 5.75, 4.71], "O44": [6.49, 4.9, 9.56], "O45": [9.9, 7.72, 8.8], "O46": [0.0, 9.32, 3.41], "O47": [5.4, 2.18, 4.23], "O48": [10.19, 9.26, 0.9], "O49": [7.25, 8.33, 9.73], "O50": [1.88, 8.6, 6.65], "O51": [7.67, 6.41, 7.15], "O52": [7.63, 8.35, 4.84], "O53": [10.49, 6.78, 2.52], "O54": [9.76, 1.83, 7.86], "O55": [1.87, 6.68, 4.57], "O56": [4.22, 7.48, 5.95], "O57": [7.63, 2.39, 0.34], "O58": [6.4, 0.94, 6.41], "O59": [3.78, 5.7, 3.22], "O60": [2.92, 0.62, 5.48], "O61": [0.81, 2.96, 5.79], "O62": [2.79, 2.83, 3.59], "O63": [4.08, 10.0, 7.77], "O64": [4.41, 2.29, 7.21], "O65": [3.24, 6.23, 10.67], "O66": [2.99, 4.82, 6.01], "O67": [8.68, 9.83, 7.24], "O68": [0.93, 4.59, 3.46], "O69": [6.25, 10.74, 9.34], "O70": [5.49, 6.38, 0.83], "O71": [2.75, 9.14, 4.31], "O72": [7.65, 3.6, 5.84], "O73": [6.44, 10.37, 1.71], "O74": [6.34, 8.75, 7.12], "O75": [7.81, 8.09, 1.88], "O76": [0.24, 10.02, 8.37], "O77": [5.3, 10.18, 4.97], "O78": [8.8, 10.69, 10.13], "O79": [8.27, 0.46, 4.75], "O80": [1.9, 0.68, 9.81], "O81": [10.39, 1.86, 10.51], "O82": [0.31, 10.75, 5.48], "O83": [5.05, 8.21, 3.03], "O84": [5.1, 2.04, 10.06], "O85": [1.62, 6.39, 7.92], "O86": [5.66, 5.04, 6.9], "O87": [9.98, 3.72, 1.88], "O88": [4.32, 9.54, 10.5], "O89": [10.46, 7.62, 5.7], "O90": [0.43, 1.56, 3.26], "O91": [6.69, 5.75, 3.37], "O92": [9.4, 4.57, 8.15], "O93": [3.77, 4.57, 8.93], "O94": [4.09, 0.6, 1.95], "O95": [7.28, 2.7, 8.48], "O96": [0.46, 5.71, 10.17], "O97": [2.0, 8.68, 9.66], "O98": [8.96, 0.56, 2.13], "O99": [8.76, 5.98, 10.94], "O100": [7.85, 2.97, 3.35], "O101": [5.19, 3.55, 1.62], "O102": [2.24, 8.05, 1.91], "O103": [1.3, 3.58, 8.66], "O104": [1.89, 3.05, 0.83], "Au105": [5.12, 10.07, 3.13]}}, "gap_in_hse06_ev": 3.72, "gap_in_r2scan_ev": 2.51, "levels": [{"charges": "+1/0", "above_valence_edge_in_hse06_ev": 0.93, "below_conduction_edge_in_hse06_ev": 2.79, "above_valence_edge_in_r2scan_ev": 0.3}, {"charges": "0/−1", "above_valence_edge_in_hse06_ev": 2.65, "below_conduction_edge_in_hse06_ev": 1.07, "above_valence_edge_in_r2scan_ev": 1.79}, {"charges": "−1/−2", "above_valence_edge_in_hse06_ev": 2.61, "below_conduction_edge_in_hse06_ev": 1.11, "above_valence_edge_in_r2scan_ev": 1.78}, {"charges": "0/−2", "above_valence_edge_in_hse06_ev": 2.63, "below_conduction_edge_in_hse06_ev": 1.09, "above_valence_edge_in_r2scan_ev": 1.79}], "vertical_levels": [{"from_charge": "+1", "to_charge": "0", "above_valence_edge_in_hse06_ev": 1.98, "below_conduction_edge_in_hse06_ev": 1.74}, {"from_charge": "0", "to_charge": "+1", "above_valence_edge_in_hse06_ev": -0.01, "below_conduction_edge_in_hse06_ev": 3.73, "notes_on_hse06": ["Here it lies within the valence band."]}, {"from_charge": "0", "to_charge": "−1", "above_valence_edge_in_hse06_ev": 4.43, "below_conduction_edge_in_hse06_ev": -0.71, "notes_on_hse06": ["Here it lies within the conduction band."]}, {"from_charge": "−1", "to_charge": "0", "above_valence_edge_in_hse06_ev": 0.97, "below_conduction_edge_in_hse06_ev": 2.75}, {"from_charge": "−1", "to_charge": "−2", "above_valence_edge_in_hse06_ev": 4.03, "below_conduction_edge_in_hse06_ev": -0.31, "notes_on_hse06": ["Here it lies within the conduction band."]}, {"from_charge": "−2", "to_charge": "−1", "above_valence_edge_in_hse06_ev": 1.38, "below_conduction_edge_in_hse06_ev": 2.34}], "u_by_charge_in_hse06_ev": {"0": 1.73, "−1": -0.04}, "states_in_hse06": [{"charge": "+1", "unpaired_electrons": 1, "carriers": "on or beside the defect", "lowest_of_the_charges_tried_at_fermi_levels": "below 0.93 eV", "formation_energy_in_r2scan_ev": 5.12, "correction_included_in_hse06_ev": 0.28, "bonds_of_the_added_Au": "O at 1.92, O at 2.03, O at 2.04, O at 2.04, O at 2.37 Å", "atoms_with_most_spin": [{"atom": "O94", "spin": 0.66, "from_the_added_atom_angstrom": 2.4, "bonds": "Ga at 1.87, Ga at 2.01, Au at 2.37 Å"}, {"atom": "Au105", "spin": 0.18}], "other_minima": [{"uncorrected_energy_over_this_in_hse06_ev": 0.65, "unpaired_electrons": 1}], "unpaired_electrons_tried_in_either_method": [1, 3], "starts": {"HSE06": 3, "r²SCAN": 18}, "largest_force_ev_per_angstrom": 0.032, "relaxed_positions_of_atoms_that_moved_over_0.15_angstrom": {"Ga24": [3.66, 2.48, 1.91], "O47": [5.58, 1.54, 3.89], "O62": [2.9, 2.93, 3.52], "O64": [4.5, 2.33, 7.05], "O73": [6.42, 10.58, 1.57], "O77": [5.18, 10.04, 5.24], "O83": [5.13, 8.41, 3.05], "O94": [3.9, 0.64, 1.63], "O101": [5.06, 3.62, 1.43], "O104": [1.99, 2.81, 0.99], "Au105": [5.49, 10.39, 3.37]}}, {"charge": "0", "unpaired_electrons": 0, "carriers": "on or beside the defect", "lowest_of_the_charges_tried_at_fermi_levels": "above 0.93 eV and below 2.63 eV", "formation_energy_in_r2scan_ev": 5.42, "bonds_of_the_added_Au": "O at 1.94, O at 2.04, O at 2.04, O at 2.06 Å", "other_minima": [{"uncorrected_energy_over_this_in_hse06_ev": 1.08, "unpaired_electrons": 2}], "unpaired_electrons_tried_in_either_method": [0, 2], "starts": {"HSE06": 2, "r²SCAN": 18}, "largest_force_ev_per_angstrom": 0.034, "relaxed_positions_of_atoms_that_moved_over_0.15_angstrom": {"Ga2": [4.96, 0.21, 0.15], "Ga24": [3.62, 2.42, 1.82], "Ga26": [3.31, 7.7, 3.46], "O47": [5.64, 1.52, 3.93], "O62": [2.84, 2.93, 3.45], "O64": [4.53, 2.34, 7.03], "O73": [6.41, 10.57, 1.57], "O77": [5.21, 10.02, 5.29], "O83": [5.14, 8.39, 3.07], "O84": [5.1, 2.15, 9.91], "O94": [3.8, 0.69, 1.49], "O101": [5.03, 3.63, 1.43], "O104": [1.94, 2.92, 0.93], "Au105": [5.56, 10.35, 3.41]}}, {"charge": "−1", "unpaired_electrons": 1, "carriers": "on or beside the defect", "formation_energy_in_r2scan_ev": 7.22, "correction_included_in_hse06_ev": 0.03, "bonds_of_the_added_Au": "O at 2.02, O at 2.03, O at 2.24, O at 2.36 Å", "atoms_with_most_spin": [{"atom": "Au105", "spin": 0.51}, {"atom": "O83", "spin": 0.19, "from_the_added_atom_angstrom": 2.2, "bonds": "Ga at 1.83, Ga at 1.89, Au at 2.24 Å"}], "other_minima": [{"uncorrected_energy_over_this_in_hse06_ev": 0.15, "unpaired_electrons": 1}], "unpaired_electrons_tried_in_either_method": [1], "starts": {"HSE06": 2, "r²SCAN": 16}, "largest_force_ev_per_angstrom": 0.019, "relaxed_positions_of_atoms_that_moved_over_0.15_angstrom": {"O73": [6.49, 10.38, 1.41], "O77": [5.22, 10.11, 5.21], "O83": [5.09, 8.01, 3.12], "O94": [4.1, 0.78, 1.73], "Au105": [5.63, 10.18, 3.23]}}, {"charge": "−2", "unpaired_electrons": 0, "carriers": "on or beside the defect", "lowest_of_the_charges_tried_at_fermi_levels": "above 2.63 eV", "formation_energy_in_r2scan_ev": 9.0, "correction_included_in_hse06_ev": 0.38, "bonds_of_the_added_Au": "O at 2.01, O at 2.02, Ga at 2.61 Å", "unpaired_electrons_tried_in_either_method": [0, 2], "starts": {"HSE06": 1, "r²SCAN": 12}, "largest_force_ev_per_angstrom": 0.019, "relaxed_positions_of_atoms_that_moved_over_0.15_angstrom": {"Ga2": [4.98, 0.29, 0.2], "Ga4": [6.29, 3.48, 10.67], "Ga14": [5.21, 5.52, 2.38], "Ga29": [6.72, 7.83, 3.42], "O59": [3.6, 5.53, 3.19], "O70": [5.56, 6.28, 0.74], "O73": [6.53, 10.5, 1.41], "O74": [6.45, 8.74, 7.26], "O77": [5.27, 10.09, 5.22], "O83": [4.97, 7.6, 2.92], "O84": [5.2, 2.2, 9.97], "O94": [4.04, 0.86, 1.68], "O95": [7.41, 2.68, 8.37], "O101": [5.26, 3.7, 1.7], "Au105": [5.81, 10.27, 3.27]}}]}